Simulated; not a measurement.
{"formula": "Ca2AlF7", "space_group": "Pnma", "property": "orbital make-up of the electronic states", "method": {"name": "r²SCAN, with Löwdin's projections of the states", "program": "our DFT code", "known_error": "In our tests on 61 crystals, our DFT code and VASP agreed within 0.05 eV on a centre and 1 point on a share nine times in ten, but another choice of orbitals often changes a share by 10 to 60% of itself, and typically moves a centre by 0.1 eV, or by 0.3 for an early metal's d and 0.7 for a metal's p."}, "notes": ["Our DFT code projects the states on free atoms' orbitals, made orthogonal by Löwdin's method, and our own script averages over energy, so counts and shares are approximate.", "A shell's centre is the mean energy of the middle 80% of its filled states, over all its element's atoms, and its marks are the means around their 10% and 90% points. Its count includes its share of the bonds, so a formally empty shell has one too.", "What a shell has below the lowest energy that is counted, as in the 2s bands of N, O and F, is left out, so its count can be short.", "Energies are from the valence-band top, and states are counted down to −12 eV. A shell may have gaps between its marks, so its centre is a mean and needn't be a level. Weight in a distant band can pull a mark far out, and the centre too.", "The shares of the highest filled and the lowest empty state are means over any states that are degenerate with them. Those within 0.3 eV can differ, since a flatter band nearby can outweigh that state.", "The empty d shell of Ca is projected on for the shares, and not for the counts.", "The d shell of Ca is wide enough to take in part of the neighbours' states, so its weight in the filled states can be too high.", "The remaining notes are on the crystal's structure and ground state.", "The gap of a halide in r²SCAN is typically 25 to 35% too narrow, by our tests."], "caution": "Some of these results are doubtful; see the notes after them.", "structure": {"cell": {"a": 7.677, "b": 6.987, "c": 9.525}, "sites": [["Ca", "4c", 0.1161, 0.25, 0.2415], ["Ca", "4c", 0.3044, 0.25, 0.8936], ["Al", "4c", 0.3118, 0.25, 0.5564], ["F", "4c", 0.0331, 0.25, 0.0088], ["F", "4c", 0.0967, 0.25, 0.6263], ["F", "4c", 0.374, 0.25, 0.1281], ["F", "8d", 0.1294, 0.5712, 0.1853], ["F", "8d", 0.2485, 0.5736, 0.9246]], "relaxed_in": "r²SCAN", "starting_structure": "a measured one from the Crystallography Open Database"}, "values": {"filled_shells": {"Al 3p": {"electrons_per_atom": 0.5, "centre_eV": -2.94, "lower_mark_eV": -3.4, "upper_mark_eV": -1.7}, "F 2p": {"electrons_per_atom": 5.8, "centre_eV": -1.5, "lower_mark_eV": -3.2, "upper_mark_eV": -0.3}}, "shares_within_0.3_eV_of_the_valence_band_top_percent": {"F 2p": 99, "Ca 3d": 1}, "shares_within_0.3_eV_of_the_conduction_band_bottom_percent": {"Ca 3d": 13, "F 2p": 2, "Al 3p": 1, "the rest": 85}, "shares_of_the_highest_filled_state_percent": {"F 2p": 99}, "shares_of_the_lowest_empty_state_percent": {"Ca 3d": 10, "the rest": 89}}, "ground_state": {"method": "r²SCAN", "program": "our DFT code", "energy_above_hull_meV_per_atom": 1, "magnetic_order": "none"}, "notes_on_the_results": {"notes": ["The rest of the states lies in shells that aren't named, such as most elements' outer s, or in no orbital, as between the atoms. At the conduction-band bottom it is so large that the named shells are a poor description. Most metals' empty p shells aren't projected on, so their neighbours' counts and shares take in part of that weight."]}, "run_times": {"this_property": ["Our DFT code, r²SCAN single point with density of states, 2 runs (40 atoms, 48 k-points, 384-point k-mesh for the density of states): 62 to 82 s each on 16 vCPUs (AMD EPYC).", "Of these, the runs added for the analysis of the shells (methods run: r²SCAN) used 22 vCPU-minutes.", "Of these, the runs added for the analysis of the band edges (methods run: r²SCAN) used 17 vCPU-minutes.", "A calculation may also rest on runs that weren't added for it."]}}